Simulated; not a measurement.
{"material": "A free film of α (corundum, R-3c) Ga2O3 with (0001) faces, 5 layers of cations thick, at its crystal's own lattice, bare", "series": ["A free film of α (corundum, R-3c) Ga2O3 with (0001) faces, at its crystal's own lattice, bare. What changes is the thickness.", "A free film of a compound in the phase α (corundum, R-3c) with (0001) faces, 5 layers of cations thick, at its crystal's own lattice, bare. What changes is the compound."], "method": "Plane-wave PAW DFT in VASP 6.6.1, with static nuclei and a 600 eV cutoff, on a neutral periodic film of Ga10O15 with 14 Å of vacuum and a dipole correction. It was cut from the crystal's r²SCAN+rVV10 structure (indexed on a cell of 4.991, 4.991 and 13.437 Å at 90.0°, 90.0° and 120.0°), with a face of 4.991 × 4.991 Å at 60.0°. Energies are on a 2×4 k-mesh that is shifted off Γ. Levels are on a 4×4 one with Γ, which can miss a band's edge, and so are HSE06's energies, as differences from r²SCAN+rVV10's. One-shot HSE06 is HSE06's energy and levels on r²SCAN+rVV10's orbitals, without self-consistency. There is no vibrational energy, substrate or electrode. The learned potential PET-MAD, with an electrostatic term of ours, relaxed 415 arrangements of a face on 2 cuts of the crystal, with the inside held, and then 15 whole films. With its steps, r²SCAN+rVV10 relaxed 1 structure. No larger cell was searched, and no other phase unless the film fell into it. Every atom was free, with no symmetry. The other functionals' values are single points on that structure and on its crystal's. By our own marks, a film keeps its phase if at most a twentieth of its middle layers' bonds break, as few are new, and as vectors they lie within 0.35 Å of the crystal's on average. A bond that moves by over 1.2 Å counts as broken.", "known_errors": ["r²SCAN+rVV10's bare surface energies, as means over Wulff shapes, against 17 measured on oxides, nearly all by calorimetry on powders: 28% off on average (our mark is 25%), and 7 are too large in size; the changes between them are 79% off (mark 50%), and 37 of 49 go the right way. This missed our marks. The measurements disagree too: monoclinic ZrO2 has 3.45 J/m² by its heat of solution (Radha et al., 2009), and 1.93 by that of adsorbing water (Drazin and Castro, 2015).", "r²SCAN+rVV10's shifts of the outer atoms, against 18 from diffraction on TiO2, Al2O3, MgO and ZnO: 64% off on average (our mark is 40%), and 12 are too large in size; 16 of 18 have the right sign. This missed our marks.", "The crystals' ionisation energies in HSE06, one-shot or self-consistent, against 9 from photoemission on oxides and GaN: 7% off on average (our mark is 10%), and 3 are too large in size; the changes between them are 71% off (mark 50%), and 24 of 27 go the right way. This missed our marks.", "A search with twice the effort, from another seed, found a lower form, by over 0.02 J/m², in 0 of 40 bare films that keep their phase. The largest gain was 0.00 J/m², or 0% of their mean surface energy.", "The records give the forms so found, but a film with no such start may have missed as much.", "In PBEsol, Quantum ESPRESSO's energies for each area differ from VASP's by 1.1% on average, in 82 of our bare films.", "On average over the 11 of our bare Ga2O3 films that had both, one-shot HSE06 differs from self-consistent HSE06 by 0.3% in the energy for each area, +0.09 eV (+1.2%) in the ionisation energy and +0.02 eV (+0.5%) in the gap."], "thickness_at_the_crystal's_density_nm": 1.12, "r²SCAN+rVV10_phase": "Of the 36 bonds that its middle has as cut, it has broken 0, and it has made 0 new. As vectors they lie 0.06 Å from the crystal's. The coordination there is 5.6. So it keeps its phase.", "energies": {"about": "The film's energy over that of its crystal, for the area of its two faces, so it's their mean.", "surface_energy_J_per_m2": {"r²SCAN+rVV10": 1.505, "r²SCAN": 1.266, "PBEsol": 1.113, "LDA": 1.297, "one-shot HSE06": 1.071, "spread_as_percent_of_the_main_value": 29}, "the_compound's_usual_phase": "β (C2/m)", "the_film's_energy_over_that_phase's_crystal_meV_per_cation": {"r²SCAN+rVV10": 403.8, "r²SCAN": 369.4, "PBEsol": 324.5, "LDA": 343.2, "one-shot HSE06": 360.7}, "its_own_crystal's_part_of_that_meV_per_cation": {"r²SCAN+rVV10": -1.3, "r²SCAN": 28.6, "PBEsol": 24.7, "LDA": -6.1, "one-shot HSE06": 72.4}}, "r²SCAN+rVV10_stress": {"about": "The film's stress beyond its crystal's, as the mean of its two faces. It's positive where a face would shrink, and x is along the cell's first axis.", "surface_stress_N_per_m": {"xx": -2.93, "yy": -2.92, "xy": 0.0}}, "levels_eV": {"the_top's_vacuum_over_the_bottom's": {"r²SCAN+rVV10": 0.0, "r²SCAN": 0.0, "PBEsol": 0.0, "LDA": 0.0}, "about_the_edges": "Against the vacuum beside each face. The film's own edges are its last filled and first empty levels, wherever in the film they lie. The crystal's edges are those of the bulk, placed by the mean potential at the middle layers' cations, so they leave out surface states and confinement.", "the_film's_own_edges": {"r²SCAN+rVV10": {"top": {"ionisation_energy": 7.09, "electron_affinity": 3.58}, "bottom": {"ionisation_energy": 7.09, "electron_affinity": 3.57}, "gap": 3.51}, "one-shot HSE06": {"top": {"ionisation_energy": 7.92, "electron_affinity": 3.28}, "bottom": {"ionisation_energy": 7.92, "electron_affinity": 3.28}, "gap": 4.64}}, "the_crystal's_edges": {"r²SCAN+rVV10": {"top": {"ionisation_energy": 7.26, "electron_affinity": 3.75}, "bottom": {"ionisation_energy": 7.26, "electron_affinity": 3.74}, "gap": 3.51}, "one-shot HSE06": {"top": {"ionisation_energy": 8.04, "electron_affinity": 3.44}, "bottom": {"ionisation_energy": 8.04, "electron_affinity": 3.44}, "gap": 4.6}}}, "r²SCAN+rVV10_structure": {"about": "Coordinations are Hoppe's effective ones, with their weighted bond lengths. An anion's charge is Bader's, with its hydrogens'. A face's anions are those down to 1.2 Å under its outer layer of cations. As cut, each layer has cations at more than one height, and the spacings are between the layers' mean heights, not between single planes.", "space_group_within_0.05_A": "P321", "its_cut_leaves_two_like_faces": true, "the_crystal": {"coordination": 5.7, "bond_A": 1.984, "bader_charge_e": 1.98, "anions": ["6 O on 4 cations at 2.00 Å, -1.32 e"]}, "layers_of_cations_from_the_top": {"coordination": [4.3, 5.9, 5.6, 5.9, 4.3], "bond_A": [1.891, 1.988, 1.992, 1.988, 1.891], "bader_charge_e": [1.91, 1.98, 1.97, 1.98, 1.91]}, "spacings_between_them_A": [2.323, 2.324, 1.772], "their_changes_from_the_crystal's_percent": [-20.9, 3.7, 3.8, -20.9], "each_face's_anions_and_any_foreign_ones_inside": {"top": ["3 O on 3 cations at 1.89 Å, -1.26 e"], "bottom": ["3 O on 3 cations at 1.89 Å, -1.26 e"]}, "cell_A": [[4.991, 0.0, 0.0], [2.495, 4.322, 0.0], [0.0, 0.0, 23.2]], "fractional_positions": {"Ga": "0.0006 0.0002 0.6978; 0.3339 0.3335 0.6553; 0.6672 0.6668 0.6403; 0.0004 0.0000 0.5600; 0.3337 0.3333 0.5358; 0.6670 0.6665 0.4642; 0.0004 0.9998 0.4400; 0.3339 0.3329 0.3597; 0.6672 0.6662 0.3447; 0.0006 0.9996 0.3022", "O": "0.3634 0.9856 0.6938; 0.6523 0.3630 0.6938; 0.9859 0.6520 0.6938; 0.3347 0.6422 0.5972; 0.0241 0.3343 0.5972; 0.6425 0.0237 0.5972; 0.0003 0.6958 0.5000; 0.6963 0.3040 0.5000; 0.3044 0.9999 0.5000; 0.6662 0.9761 0.4029; 0.3583 0.6654 0.4029; 0.9769 0.3576 0.4029; 0.6378 0.3478 0.3062; 0.3488 0.0141 0.3062; 0.0151 0.6368 0.3062"}}, "run_times": ["a crystal's r²SCAN+rVV10 relaxation in VASP, with steps from PET-MAD, 2 runs (10 atoms): 616 to 629 s each on 16 vCPUs (AMD EPYC).", "a search of the faces with the learned potential PET-MAD, 3 runs (25 atoms): 66 to 254 s each on 16 vCPUs (AMD EPYC, Intel Xeon).", "a film's r²SCAN+rVV10 relaxation in VASP, with steps from PET-MAD (25 atoms): 580 s on 16 vCPUs (AMD EPYC).", "relaxations with the learned potential PET-MAD (25 atoms): 40 s on 8 vCPUs (AMD EPYC).", "a film's single points in VASP, in r²SCAN+rVV10, r²SCAN, PBEsol and the LDA, with Bader's charges by critic2 (25 atoms): 689 s on 16 vCPUs (AMD EPYC).", "a film's one-shot HSE06 single point in VASP, after one in r²SCAN+rVV10 (25 atoms): 716 s on 16 vCPUs (AMD EPYC).", "a crystal's single points in VASP, in r²SCAN+rVV10, r²SCAN, PBEsol and the LDA, with Bader's charges by critic2 (10 atoms): 404 s on 8 vCPUs (AMD EPYC).", "a crystal's one-shot HSE06 single point in VASP, after one in r²SCAN+rVV10, 3 runs (10 atoms): 357 to 464 s each on 16 vCPUs (AMD EPYC, Intel Xeon).", "a crystal's single points in VASP, in r²SCAN+rVV10, r²SCAN, PBEsol and the LDA, with Bader's charges by critic2, 2 runs (10 atoms): 281 to 400 s each on 16 vCPUs (AMD EPYC, Intel Xeon)."]}